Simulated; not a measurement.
{"formula": "SrCo2Ge2", "space_group": "I4/mmm", "property": "vacancy", "of": {"defect": "Co vacancy", "charge": 0}, "method": {"name": "r²SCAN supercell, relaxed in a fixed cell", "program": "dft", "known_error": "In 25 pure metals the vacancy's energy was 0.3 eV from the measured one on average and up to 1.1 eV off; no alloy or metallic compound was checked, and of magnetic compounds only two oxides, whose O vacancies were 0.3 and 0.9 eV too high."}, "notes": ["It is in an antiferromagnetic supercell of 60 atoms that repeats every 10.7 Å.", "In the compound the chemical potential of Co is at most its element's, and wherever it is lower, the vacancy costs less by as much.", "The remaining notes are on the crystal's structure and ground state.", "r²SCAN can give a metal moments that are too large, or that the real one lacks, and can choose the wrong order."], "caution": "The crystal's structure or ground state is in some doubt; see the notes after the results.", "values": {"formation_energy_with_its_atom_put_in_its_element_eV": 0.74, "the_same_with_no_atom_moved_eV": 1.09, "element_as": "ferromagnetic fcc Co (space group Fm-3m, lower in r²SCAN than its usual form)", "change_of_net_moment_muB": 1.2}, "structure": {"cell": {"a": 4.095, "c": 10.686}, "sites": [["Sr", "2a", 0, 0, 0], ["Co", "4d", 0, 0.5, 0.25], ["Ge", "4e", 0, 0, 0.3599]], "relaxed_in": "r²SCAN", "starting_structure": "a calculated one from the Materials Project"}, "ground_state": {"method": "r²SCAN", "program": "dft", "energy_above_hull_meV_per_atom": 0, "magnetic_order": "antiferromagnetic"}, "notes_on_the_results": {"notes": ["Relaxing moves the nearest atoms: 4 Ge by 0.18 Å inwards.", "A learned potential (PET-OMat) gave DFT its first guess, and found no other low minimum by pushing the atoms around this vacancy.", "The remaining notes are on the crystal's structure and ground state.", "In its magnetic order, a distortion strains the crystal by up to 0.3%, which is averaged out in the structure that is given."]}, "run_times": {"this_property": ["The learned potential PET-OMat, relaxations of a supercell with a vacancy (59 atoms, 1 defect position): 22 s on 16 vCPUs (Intel Xeon).", "r²SCAN relaxation in a fixed cell, 2 runs (16 k-points, spin-polarised, 4 steps): 1.7 min (59 atoms) and 1.8 min (60 atoms) on 16 vCPUs (AMD EPYC).", "r²SCAN single point, 3 runs (spin-polarised): from 34 s (10 atoms, 864 k-points) to 7.0 min (59 atoms, 144 k-points) on 16 vCPUs (AMD EPYC), summing to 8.9 min.", "r²SCAN single point (10 atoms, 96 k-points, spin-polarised): 17 s on 4 vCPUs (AMD EPYC).", "Together these used 3.4 vCPU-hours.", "Its runs, timed or not, include those on the perfect crystal, but not any shared ones behind its element's energy."]}}